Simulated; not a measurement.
{"formula": "MnPd14Sn", "space_group": "P4/mmm", "property": "relaxed structure and formation energy", "method": {"name": "r²SCAN", "program": "dft", "known_error": "On magnetic metals in our tests, it missed measured formation enthalpies by 0.08 eV per atom and volumes by 2% on average. Its competing phases and elements may have used any of our builds. Put on one zero, their energies agreed within 0.13 meV per atom in nine of ten, but about one magnetic run in fifty ended in another state."}, "notes": ["A learned potential took the relaxation's first steps, and DFT finished it. No distortion of lower symmetry was looked for, except any that an order of spins or orbitals brings, so the crystal may be unstable against one.", "The values with spin–orbit coupling rest on a further run, with no atom moved and the spins started along c. All the others leave it out.", "The hull is built from a list of measured and predicted phases of these elements, in the same method. Most of those were relaxed by a learned potential and then loosely by DFT, which in a few left the potential's cell as it was.", "In our tests the cohesive energies of 22 transition metals missed by 0.4 eV per atom on average, and a compound carries its elements' errors in proportion.", "The states at the Fermi level are averaged over about 0.1 eV.", "A label such as Pd1 counts that element's sites, in the structure's order.", "The formation energy is relative to antiferromagnetic δ-Mn (lower in r²SCAN than its usual form), fcc Pd (ferromagnetic in r²SCAN, unlike the real metal; the moments lower that metal by about 10 meV per Pd atom) and grey Sn.", "Our list of phases has no other structure of this formula, so none was compared.", "r²SCAN puts grey tin, the reference for Sn, about 0.1 eV per atom too far below white tin, the metal (against the real difference in Mehl et al., arXiv:2010.07168). So a metal's formation energy can be about 0.1 eV too high for each Sn atom, as our fit to measured intermetallics also finds, with a wide scatter. That changes its energy above the hull only where elemental Sn is a competing phase.", "r²SCAN can give a metal moments that are too large, or that the real one lacks, and can choose the wrong order."], "caution": "Some of these results are doubtful; see the notes after them.", "structure": {"cell": {"a": 5.573, "c": 7.817}, "sites": [["Mn", "1a", 0, 0, 0], ["Pd", "1b", 0, 0, 0.5], ["Pd", "1d", 0.5, 0.5, 0.5], ["Pd", "2e", 0, 0.5, 0.5], ["Pd", "2f", 0, 0.5, 0], ["Pd", "8r", 0.2485, 0.2485, 0.2487], ["Sn", "1c", 0.5, 0.5, 0]], "relaxed_in": "r²SCAN", "before_relaxation": {"source": "a calculated one from the Alexandria database", "space_group": "P4/mmm", "cell": {"a": 5.645, "c": 7.82}, "sites": [["Mn", "1a", 0, 0, 0], ["Pd", "1b", 0, 0, 0.5], ["Pd", "1d", 0.5, 0.5, 0.5], ["Pd", "2e", 0, 0.5, 0.5], ["Pd", "2f", 0, 0.5, 0], ["Pd", "8r", 0.2479, 0.2479, 0.2482], ["Sn", "1c", 0.5, 0.5, 0]]}}, "values": {"formation_energy_eV_per_atom": -0.224, "energy_above_hull_meV_per_atom": 11, "cohesive_energy_eV_per_atom": 4.22, "band_gap_eV": 0.0, "states_at_fermi_level_per_eV_per_atom": 1.0, "unenhanced_sommerfeld_coefficient_mJ_per_K2_per_mol_of_atoms": 2.36, "density_g_per_cm3": 11.38, "volume_Å3_per_atom": 15.17, "magnetic_order": "ferromagnetic", "kind_of_order_is_decided_in_this_method": false, "net_moment_μB_per_formula_unit": 6.39, "formation_energy_with_spin_orbit_eV_per_atom": -0.223, "band_gap_with_spin_orbit_eV": 0.0, "states_at_fermi_level_with_spin_orbit_per_eV_per_atom": 1.0, "dimensions_of_bonding": 3, "is_polar": false, "nearest_neighbours_Å": {"Mn–Pd": 2.76, "Pd–Pd": 2.77, "Pd–Sn": 2.78}, "neighbours": {"Mn": "12 Pd (8 at 2.76 and 4 at 2.79 Å) [cuboctahedron]", "Pd1, Pd2 and Pd3": "12 Pd at 2.77 to 2.79 Å [cuboctahedron]", "Pd4": "8 Pd at 2.77 Å, 2 Mn at 2.79 Å and 2 Sn at 2.79 Å [cuboctahedron]", "Pd5": "1 Mn at 2.76 Å, 10 Pd at 2.77 to 2.80 Å and 1 Sn at 2.78 Å [cuboctahedron]", "Sn": "12 Pd (8 at 2.78 and 4 at 2.79 Å) [cuboctahedron]"}, "shortest_distances_of_other_pairs_Å": {"Mn–Sn": 3.94}, "lowest_mixture_of_other_formulas": [{"formula": "Pd13Sn2", "space_group": "P-1", "share_of_atoms": 0.469, "formation_energy_eV_per_atom": -0.291, "structure_is_from": "OQMD"}, {"formula": "MnPd7", "space_group": "Fm-3m", "share_of_atoms": 0.417, "formation_energy_eV_per_atom": -0.198, "structure_is_from": "OQMD"}, {"formula": "MnPd10", "space_group": "C2/m", "share_of_atoms": 0.115, "formation_energy_eV_per_atom": -0.144, "structure_is_by_analogy": true}], "energy_above_that_mixture_meV_per_atom": 11}, "notes_on_the_results": {"notes": ["The relaxed crystal is itself among the listed phases, one from Alexandria.", "The magnetic order is undecided, since the lowest states are too close to rank with confidence."]}, "run_times": {"relaxation_and_ground_state": ["The learned potential PET-OMat, first guess at the structure, which DFT may not use (16 atoms): 12 s on 4 vCPUs (Intel Xeon).", "r²SCAN single point, 11 runs (spin-polarised): from 17 s (16 atoms, 200 k-points, light settings) to 1.9 min (16 atoms, 245 k-points, light settings) on 4 vCPUs, summing to 12 min.", "r²SCAN single point (16 atoms, 864 k-points, spin-polarised): 48 s on 16 vCPUs (Intel Xeon).", "r²SCAN single point (32 atoms, 432 k-points, spin-polarised): 6 s on one H100 GPU.", "r²SCAN relaxation (16 atoms, 150 k-points, spin-polarised, 5 steps): 13 s on 16 vCPUs (AMD EPYC).", "r²SCAN single point with band energies (16 atoms, 864 k-points, bands at 100 k-points, spin-polarised): 5 s on one H100 GPU.", "r²SCAN single point with density of states (16 atoms, 72 k-points, 576-point k-mesh for the density of states, spin-polarised): 72 s on 4 vCPUs (Intel Xeon 6975P-C).", "r²SCAN+SOC single point with density of states (16 atoms, 72 k-points, 576-point k-mesh for the density of states): 2.4 min on 4 vCPUs (AMD EPYC 9R45).", "Together these used 79 vCPU-minutes and 11 s of an H100."]}}